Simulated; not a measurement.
{"formula": "Ca3Mn2N4", "space_group": "Pnna", "property": "orbital make-up of the electronic states", "method": {"name": "r²SCAN, with Löwdin's projections of the states", "program": "our DFT code", "known_error": "In our tests on 61 crystals, our DFT code and VASP agreed within 0.05 eV on a centre and 1 point on a share nine times in ten, but another choice of orbitals often changes a share by 10 to 60% of itself, and typically moves a centre by 0.1 eV, or by 0.3 for an early metal's d and 0.7 for a metal's p."}, "notes": ["Our DFT code projects the states on free atoms' orbitals, made orthogonal by Löwdin's method, and our own script averages over energy, so counts and shares are approximate.", "A shell's centre is the mean energy of the middle 80% of its filled states, over all its element's atoms, and its marks are the means around their 10% and 90% points. Its count includes its share of the bonds, so a formally empty shell has one too.", "What a shell has below the lowest energy that is counted, as in the 2s bands of N, O and F, is left out, so its count can be short.", "Energies are from the valence-band top, and states are counted down to −12 eV. A shell may have gaps between its marks, so its centre is a mean and needn't be a level. Weight in a distant band can pull a mark far out, and the centre too.", "The shares of the highest filled and the lowest empty state are means over any states that are degenerate with them. Those within 0.3 eV can differ, since a flatter band nearby can outweigh that state.", "The rest of the states lies in shells that aren't named, such as most elements' outer s, or in no orbital, as between the atoms. Most metals' empty p shells aren't projected on, so their neighbours' counts and shares take in part of that weight.", "The empty d shell of Ca is projected on for the shares, and not for the counts.", "The d shell of Ca is wide enough to take in part of the neighbours' states, so its weight in the filled states can be too high.", "The remaining notes are on the crystal's structure and ground state.", "r²SCAN can choose the wrong magnetic order, or give one to a crystal that really has none."], "caution": "The crystal's structure or ground state is in some doubt; see the notes after the results.", "structure": {"cell": {"a": 5.605, "b": 9.701, "c": 9.024}, "sites": [["Ca", "4c", 0.25, 0, 0.0992], ["Ca", "8e", 0.1107, 0.1562, 0.4152], ["Mn", "4c", 0.25, 0, 0.7667], ["Mn", "4d", 0.6363, 0.25, 0.25], ["N", "8e", 0.0018, 0.0816, 0.6627], ["N", "8e", 0.1254, 0.64, 0.6229]], "relaxed_in": "r²SCAN", "starting_structure": "a calculated one from the Materials Project"}, "values": {"filled_shells": {"Mn 3d": {"electrons_per_atom": 5.4, "centre_eV": -3.15, "lower_mark_eV": -5.4, "upper_mark_eV": -0.6}, "N 2p": {"electrons_per_atom": 4.5, "centre_eV": -3.91, "lower_mark_eV": -5.4, "upper_mark_eV": -1.5}}, "shares_within_0.3_eV_of_the_valence_band_top_percent": {"Mn 3d": 45, "N 2p": 39, "Ca 3d": 11, "the rest": 5}, "shares_within_0.3_eV_of_the_conduction_band_bottom_percent": {"Mn 3d": 47, "N 2p": 26, "Ca 3d": 20, "the rest": 7}, "shares_of_the_highest_filled_state_percent": {"N 2p": 48, "Mn 3d": 40, "Ca 3d": 9, "the rest": 4}, "shares_of_the_lowest_empty_state_percent": {"Mn 3d": 51, "N 2p": 23, "Ca 3d": 18, "the rest": 8}}, "ground_state": {"method": "r²SCAN", "program": "our DFT code", "energy_above_hull_meV_per_atom": 19, "magnetic_order": "antiferromagnetic"}, "notes_on_the_results": {"notes": ["The remaining notes are on the crystal's structure and ground state.", "Without a U, the gap in r²SCAN of a compound with moments on an open d shell can be several times too narrow."]}, "run_times": {"this_property": ["Our DFT code, r²SCAN single point with density of states, 2 runs (72 atoms, 3×3×3 k-mesh, 6×6×6 k-mesh for the density of states, spin-polarised): 9.2 to 14 min each on 16 vCPUs (AMD EPYC).", "Of these, the runs added for the analysis of the shells (methods run: r²SCAN) used 2.4 vCPU-hours.", "Of these, the runs added for the analysis of the band edges (methods run: r²SCAN) used 3.8 vCPU-hours.", "A calculation may also rest on runs that weren't added for it."]}}